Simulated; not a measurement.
{"material": "amorphous SiO₂/largely crystalline HfO₂ with an oxide layer of 75% Dy and 25% Y", "family": "dipole layers between amorphous silica and largely crystalline hafnia", "design": {"dopant": "Y", "codopant": "Dy", "share": 75}, "added_cations_1e14_per_cm2": {"Dy": 5.44, "Y": 1.81}, "method": "Learned potentials made this structure. NEP89 quenched the two films, and PET-MAD relaxed them, and then, with every mass set to 25 u, melted the middle of the stack at 5000 K, held it at 3200 K for 4.5 ps, cooled it to 1400 K in 9 ps and then to 100 K, and relaxed it. r²SCAN in our DFT code at 500 eV (PAW, Γ point, dipole correction) then relaxed it for up to 12 steps, towards 0.12 eV/Å. Atoms tagged 0 stayed where the potentials put them, and those tagged 2 moved as one body. The undoped stacks' and crystalline oxides' values were calculated beforehand in our DFT code, with the same PAW files. A threshold shift is the vacuum step of a blank, which is the same stack with a layer of HfO₂, less this stack's. The learned potential is poor for open 4f shells, so it melted Y in place of Dy, and only the DFT relaxation tells the two apart. There Dy is trivalent, with its 4f electrons held in the core, so their levels are left out of the gap.", "check_against_measurements": "This method missed its check: for six elements, differences between mean shifts were 0.32 V off, where 0.25 was allowed and predicting no change gives 0.44. That supports a large change's direction, and not its size. The other quantities are unchecked. Measured with Dy alone, in other stacks: about −0.25 V from a 1 nm cap, of which an unknown share reached the interface (Van Elshocht et al., Journal of Vacuum Science and Technology B 27, 209, 2009). Measured with Y alone, in other stacks: −0.14 V for 0.1 nm of its oxide, and −0.22 V for 0.7 nm (Zheng et al., IEEE Transactions on Electron Devices, 2022).", "limits": "There is no silicon channel, gate metal or fixed charge, and the layer was put at the interface by hand. The potentials have no explicit long-range electrostatics. PET-MAD's energies favour large dipoles more than r²SCAN's do, so it probably exaggerates differences between layers. The slab's free faces can set its gap. The melt's height is fixed by an assumed volume for each oxide, which the added thickness mostly repeats.", "note": "This is one small glass. Its step scatters from glass to glass by 0.6 to 1.2 V, depending on the layer, so only the mean of many is a prediction. A state's shares are as our DFT code divides it among the atoms, and another division would give other shares.", "caution": "Some of these results are doubtful; see the notes after them.", "zero_of_the_shifts": "The blank only adds HfO₂ to HfO₂, which should shift nothing, yet its vacuum step lies 0.26 ± 0.05 V from that of the stack with no layer, for an unknown cause. So the zero of these shifts is unsure by about that much, and those from the blank were mostly more negative than the measured ones.", "threshold_shift_of_all_cells_V": {"mean": -0.321, "standard_error": 0.068, "cells": 128, "mean_from_the_stack_with_no_layer": -0.056}, "r2SCAN": {"vacuum_step_hafnia_less_silica_eV": -1.239, "slab_gap_eV": 4.107, "highest_filled_state_shares": {"Si": 0.01, "O": 0.94, "Hf": 0.03, "Dy": 0.01, "Y": 0.0}, "lowest_empty_state_shares": {"Si": 0.0, "O": 0.39, "Hf": 0.61, "Dy": 0.0, "Y": 0.0}, "threshold_shift_V": -1.163, "largest_force_left_eV_per_angstrom": 0.093, "dopants": {"Dy": {"effective_coordination_number": 5.22, "oxygen_bond_angstrom": 2.263, "share_of_its_oxygens_on_Si": 0.54, "share_of_its_oxygens_on_Hf": 0.5}, "Y": {"effective_coordination_number": 4.48, "oxygen_bond_angstrom": 2.244, "share_of_its_oxygens_on_Si": 0.7, "share_of_its_oxygens_on_Hf": 0.4}}, "Si_O_Si_bridges": 39, "oxygens_on_one_Si": 18, "O_O_bonds": 0}, "structure_from_the_learned_potentials": {"cell_angstrom": [10.5, 10.5, 29.0], "elements": "Si O O O O O Si Si Si O O Si O O O O Si O Si O O Si Si O O O Si O O Si O O Si Si O Si O Si O O Si Si Si O O O O O Si O O O O O O O O O Si O O O Si O Si O Si O O O Si O Hf Hf Hf O O O O O O O O O O O O Hf Hf Hf O O Hf Hf Hf O Hf Hf O Hf Hf O O O O O Hf O O O Hf Hf O Hf O O O Hf O Hf O O O O O O O O Hf O O O O O O Hf Hf Hf O Hf O O O O Dy O O O Y O O Dy Dy Dy O O Y Dy O O O O O Dy", "tags": "11100010111010010101100000010100011110001100100101010010101101101001010122221122211221111112112221212121112211112111221221111222221221212221112211111111111111111111", "positions_angstrom": [[9.074, 4.728, 11.249], [9.097, 5.216, 9.681], [4.33, 10.377, 9.638], [1.648, 9.165, 5.461], [3.771, 7.743, 5.084], [7.476, 1.032, 5.724], [7.968, 0.461, 15.496], [8.667, 5.42, 8.138], [6.254, 4.874, 11.992], [0.187, 0.532, 12.547], [6.224, 4.132, 10.506], [5.131, 8.196, 5.87], [9.859, 8.578, 14.401], [7.151, 5.95, 8.018], [3.136, 3.356, 7.027], [7.179, 9.639, 16.033], [9.757, 3.975, 6.115], [6.124, 3.74, 13.095], [4.71, 3.02, 6.999], [2.607, 8.927, 15.05], [2.117, 4.032, 9.367], [0.182, 9.459, 6.077], [2.316, 7.725, 5.78], [6.136, 0.165, 7.747], [9.752, 8.157, 5.74], [8.655, 4.036, 7.304], [6.038, 0.501, 6.187], [2.217, 9.815, 11.073], [9.465, 2.635, 5.31], [2.546, 3.352, 10.815], [4.958, 1.707, 6.061], [1.26, 6.576, 5.361], [10.224, 6.617, 5.925], [3.667, 9.233, 10.569], [4.249, 0.394, 14.364], [5.47, 2.785, 10.088], [10.362, 5.338, 12.036], [5.891, 5.716, 7.029], [1.317, 1.88, 8.328], [0.708, 3.971, 6.832], [5.937, 0.003, 9.337], [3.301, 10.341, 15.536], [0.189, 0.71, 8.487], [9.818, 6.382, 7.497], [8.667, 9.19, 11.846], [0.458, 9.828, 7.653], [9.933, 0.17, 5.362], [6.372, 1.391, 10.25], [9.016, 1.282, 6.078], [1.738, 1.996, 11.082], [6.062, 6.858, 5.855], [10.463, 0.419, 10.055], [9.345, 1.273, 7.698], [4.539, 5.926, 7.92], [3.526, 7.822, 9.714], [2.402, 7.455, 7.39], [7.769, 5.593, 11.863], [9.585, 5.311, 5.187], [1.142, 0.521, 11.298], [4.083, 2.812, 10.921], [4.741, 8.423, 7.441], [4.588, 8.835, 11.838], [1.171, 5.076, 12.981], [5.104, 2.772, 8.543], [8.682, 9.074, 13.459], [5.697, 9.625, 5.364], [1.774, 3.389, 7.897], [2.324, 4.449, 11.973], [5.662, 4.224, 6.429], [4.016, 10.172, 17.046], [3.788, 7.325, 8.197], [6.76, 9.292, 9.92], [4.382, 4.508, 23.477], [7.882, 9.76, 23.495], [6.132, 1.844, 22.38], [7.882, 0.728, 22.102], [2.546, 7.364, 20.261], [7.704, 7.514, 18.231], [6.134, 8.466, 23.864], [4.383, 3.255, 21.892], [7.886, 8.51, 21.909], [9.465, 6.63, 16.363], [4.381, 7.251, 18.31], [6.13, 5.655, 23.909], [6.129, 0.409, 23.916], [4.342, 4.816, 18.188], [6.083, 2.047, 20.251], [2.535, 6.068, 18.647], [6.218, 6.013, 18.733], [4.44, 5.432, 16.18], [2.41, 5.715, 16.564], [4.382, 0.728, 22.095], [9.591, 6.386, 18.328], [1.032, 3.374, 19.784], [4.381, 9.762, 23.492], [0.882, 0.729, 22.095], [0.882, 4.509, 23.482], [7.716, 3.28, 19.796], [4.384, 8.508, 21.908], [4.38, 8.598, 19.807], [7.88, 4.508, 23.48], [0.965, 7.566, 18.107], [2.632, 0.412, 23.913], [9.687, 2.37, 20.098], [5.921, 9.783, 19.542], [2.587, 2.015, 20.168], [2.634, 7.098, 22.389], [9.628, 3.216, 23.855], [2.695, 4.57, 20.029], [4.305, 2.054, 18.166], [4.385, 3.325, 19.731], [0.871, 8.899, 19.712], [9.635, 8.468, 23.865], [7.869, 8.872, 19.778], [8.212, 5.039, 18.924], [6.817, 1.619, 15.659], [7.882, 5.983, 22.097], [9.631, 1.846, 22.384], [6.038, 4.522, 20.039], [9.633, 7.099, 22.39], [2.634, 5.657, 23.91], [1.147, 2.452, 17.973], [9.684, 9.999, 20.064], [9.639, 7.447, 20.132], [2.805, 9.854, 19.629], [2.633, 3.216, 23.847], [0.877, 3.256, 21.898], [9.633, 0.411, 23.916], [2.632, 1.845, 22.378], [7.881, 3.256, 21.895], [0.587, 5.047, 18.73], [9.632, 5.656, 23.91], [0.884, 5.981, 22.096], [8.229, 0.185, 13.855], [0.882, 8.507, 21.908], [9.553, 0.908, 18.309], [0.882, 9.763, 23.491], [6.133, 7.099, 22.388], [6.131, 3.214, 23.849], [2.609, 0.848, 18.187], [6.158, 7.356, 20.317], [7.863, 2.211, 18.187], [4.383, 5.981, 22.091], [2.632, 8.469, 23.862], [3.729, 7.579, 13.438], [3.937, 3.702, 15.341], [2.294, 1.088, 16.014], [4.931, 6.941, 15.015], [1.808, 3.279, 15.907], [0.885, 4.082, 14.21], [7.384, 8.077, 13.677], [6.126, 0.705, 17.818], [5.26, 2.285, 14.375], [0.853, 7.532, 15.542], [6.387, 5.654, 16.748], [8.04, 10.184, 18.314], [8.768, 1.004, 11.68], [6.783, 7.872, 11.538], [5.315, 6.188, 12.11], [8.924, 3.146, 11.426], [0.812, 10.312, 18.17], [1.768, 6.49, 13.597], [9.333, 0.844, 16.269], [7.361, 7.481, 15.828]]}, "structure_after_r2SCAN": {"cell_angstrom": [10.5, 10.5, 29.0], "elements": "Si O O O O O Si Si Si O O Si O O O O Si O Si O O Si Si O O O Si O O Si O O Si Si O Si O Si O O Si Si Si O O O O O Si O O O O O O O O O Si O O O Si O Si O Si O O O Si O Hf Hf Hf O O O O O O O O O O O O Hf Hf Hf O O Hf Hf Hf O Hf Hf O Hf Hf O O O O O Hf O O O Hf Hf O Hf O O O Hf O Hf O O O O O O O O Hf O O O O O O Hf Hf Hf O Hf O O O O Dy O O O Y O O Dy Dy Dy O O Y Dy O O O O O Dy", "tags": "11100010111010010101100000010100011110001100100101010010101101101001010122221122211221111112112221212121112211112111221221111222221221212221112211111111111111111111", "positions_angstrom": [[9.012, 4.643, 11.226], [9.061, 5.189, 9.678], [4.286, 10.348, 9.63], [1.648, 9.165, 5.461], [3.771, 7.743, 5.084], [7.476, 1.032, 5.724], [7.69, 0.268, 15.451], [8.667, 5.42, 8.138], [6.2, 4.78, 11.999], [0.157, 0.455, 12.542], [6.214, 4.068, 10.502], [5.131, 8.196, 5.87], [9.697, 8.436, 14.369], [7.151, 5.95, 8.018], [3.136, 3.356, 7.027], [6.922, 9.425, 15.938], [9.757, 3.975, 6.115], [6.031, 3.623, 13.08], [4.71, 3.02, 6.999], [2.389, 8.726, 14.992], [2.117, 4.005, 9.377], [0.182, 9.459, 6.077], [2.316, 7.725, 5.78], [6.136, 0.165, 7.747], [9.752, 8.157, 5.74], [8.655, 4.036, 7.304], [6.038, 0.501, 6.187], [2.181, 9.758, 11.071], [9.465, 2.635, 5.31], [2.538, 3.292, 10.808], [4.958, 1.707, 6.061], [1.26, 6.576, 5.361], [10.224, 6.617, 5.925], [3.64, 9.201, 10.57], [4.039, 0.196, 14.33], [5.462, 2.727, 10.084], [10.319, 5.241, 11.979], [5.891, 5.716, 7.029], [1.317, 1.88, 8.328], [0.708, 3.971, 6.832], [5.896, -0.05, 9.324], [3.07, 10.138, 15.483], [0.189, 0.71, 8.487], [9.818, 6.382, 7.497], [8.552, 9.111, 11.83], [0.458, 9.828, 7.653], [9.933, 0.17, 5.362], [6.336, 1.321, 10.249], [9.016, 1.282, 6.078], [1.733, 1.937, 11.097], [6.062, 6.858, 5.855], [10.446, 0.399, 10.047], [9.345, 1.273, 7.698], [4.539, 5.926, 7.92], [3.513, 7.793, 9.714], [2.402, 7.455, 7.39], [7.722, 5.484, 11.89], [9.585, 5.311, 5.187], [1.112, 0.472, 11.291], [4.071, 2.748, 10.915], [4.741, 8.423, 7.441], [4.55, 8.779, 11.834], [1.091, 4.943, 12.944], [5.104, 2.772, 8.543], [8.523, 8.935, 13.436], [5.697, 9.625, 5.364], [1.774, 3.389, 7.897], [2.3, 4.37, 11.978], [5.662, 4.224, 6.429], [3.742, 9.937, 17.003], [3.788, 7.325, 8.197], [6.669, 9.192, 9.865], [4.059, 4.251, 23.37], [7.559, 9.503, 23.388], [5.809, 1.586, 22.273], [7.559, 0.471, 21.996], [2.232, 7.11, 20.154], [7.405, 7.278, 18.118], [5.811, 8.209, 23.757], [4.06, 2.998, 21.785], [7.563, 8.253, 21.802], [9.187, 6.416, 16.254], [4.068, 7.003, 18.192], [5.807, 5.398, 23.802], [5.806, 0.152, 23.809], [4.047, 4.576, 18.088], [5.768, 1.796, 20.128], [2.23, 5.816, 18.552], [5.925, 5.762, 18.637], [4.164, 5.241, 16.089], [2.117, 5.464, 16.473], [4.059, 0.47, 21.988], [9.284, 6.143, 18.214], [0.718, 3.135, 19.684], [4.059, 9.505, 23.385], [0.559, 0.472, 21.988], [0.559, 4.252, 23.375], [7.404, 3.046, 19.697], [4.061, 8.25, 21.801], [4.068, 8.351, 19.694], [7.558, 4.251, 23.373], [0.67, 7.325, 17.99], [2.309, 0.155, 23.806], [9.373, 2.12, 20.0], [5.606, 9.535, 19.461], [2.266, 1.768, 20.072], [2.311, 6.841, 22.282], [9.306, 2.959, 23.748], [2.384, 4.322, 19.927], [3.98, 1.834, 18.073], [4.076, 3.092, 19.633], [0.558, 8.646, 19.616], [9.312, 8.211, 23.758], [7.55, 8.62, 19.679], [7.902, 4.8, 18.821], [6.524, 1.412, 15.603], [7.56, 5.726, 21.99], [9.308, 1.589, 22.277], [5.729, 4.279, 19.949], [9.311, 6.842, 22.283], [2.311, 5.4, 23.803], [0.866, 2.228, 17.88], [9.367, 9.737, 19.986], [9.331, 7.189, 20.022], [2.492, 9.601, 19.543], [2.31, 2.959, 23.74], [0.554, 2.999, 21.791], [9.31, 0.154, 23.81], [2.309, 1.588, 22.271], [7.559, 2.999, 21.788], [0.269, 4.808, 18.647], [9.309, 5.399, 23.803], [0.561, 5.724, 21.989], [8.045, 0.043, 13.825], [0.56, 8.25, 21.801], [9.233, 0.663, 18.26], [0.559, 9.506, 23.384], [5.81, 6.842, 22.281], [5.808, 2.957, 23.742], [2.299, 0.608, 18.118], [5.842, 7.104, 20.206], [7.545, 1.978, 18.1], [4.06, 5.724, 21.984], [2.309, 8.212, 23.755], [3.572, 7.508, 13.396], [3.722, 3.488, 15.253], [2.038, 0.859, 15.946], [4.708, 6.763, 14.952], [1.582, 3.051, 15.828], [0.745, 3.905, 14.115], [7.229, 7.932, 13.607], [5.81, 0.496, 17.768], [5.051, 2.112, 14.256], [0.643, 7.302, 15.495], [6.106, 5.416, 16.651], [7.717, 9.95, 18.241], [8.732, 0.928, 11.741], [6.68, 7.772, 11.482], [5.247, 6.084, 12.095], [8.878, 3.055, 11.366], [0.5, 10.078, 18.104], [1.656, 6.344, 13.595], [9.043, 0.654, 16.235], [7.101, 7.252, 15.739]]}, "notes_on_the_results": {"known_limit": "Where our DFT code holds a lanthanide's 4f shell in the core, it uses pslibrary's PAW files with an added f projector. That projector was set by agreement with VASP, so a repeat in VASP isn't wholly independent. "}, "run_times": ["melt and quench of 2 cells with the learned potential PET-MAD, 64 runs (164 atoms): 2,912 to 4,964 s each on 4 vCPUs (AMD EPYC, Intel Xeon).", "r²SCAN relaxation in our DFT code, 128 runs (164 atoms): 131 to 1,145 s each on 16 vCPUs (AMD EPYC, Intel Xeon).", "HSE06 single point in our DFT code, 4 runs (164 atoms): 548 to 1,209 s each on 16 vCPUs (AMD EPYC, Intel Xeon)."]}